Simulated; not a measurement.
{"material": "amorphous LaTaO₄ on monolayer MoSe₂", "family": "amorphous insulators on monolayer channels", "design": {"channel": "MoSe2", "host": "La", "guest": "Ta", "share": 0.5, "nitrogen": 0}, "what": "one periodic stack of amorphous LaTaO₄ and monolayer MoSe₂, with two interfaces", "formula": "La19Mo12Ta19H8O80Se24", "method": "A stack is periodic, with one perfect trigonal prismatic sheet of 12 formula units between the two faces of a film of the insulator. The film was melted and quenched alone by the learned potential PET-MAD, with every mass set to 25 u, and four hydrogens on each face, which extra anions balance (two H₂O in an oxide). Restraints kept it within 21 Å, the anions apart, and each hydrogen on an anion near its face. That potential, with D3's dispersion, laid the sheet on the film and set the stack's height. Then r²SCAN+rVV10 relaxed its atoms for up to about eight steps at Γ, and r²SCAN at one other k-point lined up the sheet and the film's middle by the potentials at their atoms. The insulator's edges are medians over 6 cells of the glass alone, which PET-MAD quenched and r²SCAN relaxed. They are from PBE0 with 1/ε∞ of exact exchange, in one snapshot of PET-MAD's zero-point and 300 K vibrations. The sheet is cut from the 2H crystal, as r²SCAN+rVV10 relaxes that. Its edges are the free sheet's in HSE06, each moved as spin–orbit coupling moves r²SCAN's. The code is our DFT code, but for the crystal, the spin–orbit shifts and the glass's ε∞, which are VASP's.", "check_against_measurements": {"summary": "This method failed its check, against 20 barriers for holes by photoemission on MoS₂ and WS₂ of one or more layers. A change of insulator was 1.31 eV off (root mean square), where 0.5 was allowed and predicting no change gives 1.28. The values were 1.0 eV off, and the worst, one each of TiO₂ and ZnO, 2.5 eV. Three changes of channel on silica were 0.95 eV off, against 0.57. Six conduction edges by internal photoemission were from 0.4 eV too low to 1.4 eV too high. These figures are from before hydrogen was tethered to the anions in the melt. The channel's gap, which the barrier for electrons subtracts, is unchecked, as are the density, the permittivity and the bonds.", "properties": {}}, "caveats": ["The barriers rest on the dipoles of the film's faces, which the potential and the assumed amount of hydrogen set, and the standard errors leave that out. The potential feels no long-range field, and nothing keeps a film unpolarised. So a stack's barriers are for the film's middle, between faces whose own can differ by 2 eV. An insulator that is grown on a sheet may meet it quite differently, and its screening of the sheet's gap isn't included.", "A stack has a gap if r²SCAN gives it over 0.3 eV at its one k-point. The others are averaged in, and the mean is unsound if they are the majority.", "By our own rule, a cell is partly crystallised if its cations' strongest Bragg peak is over half a perfect crystal's. Glassy ones have 0.15 to 0.4 of it, and some lie between.", "The hybrid's gaps of these glasses can miss those of real films by about 2 eV either way. Silica's is 9.9 eV against a measured 8.9 (Afanas'ev and Stesmans, 2000).", "The quick quench leaves defects in some films, such as molecules of water, or silicon with under four anions."], "this_stack": {"electron_barrier_ev": 3.09, "hole_barrier_ev": 0.906, "r2scan_gap_at_one_k_point_ev": 1.668}, "mean_of_all_stacks": {"electron_barrier_ev": 2.312, "hole_barrier_ev": 1.686, "percent_with_a_gap": 100.0}, "partly_crystallised": false, "strongest_bragg_peak_of_the_cations": 0.21, "closest_pair_across_without_hydrogen": {"atoms": "Se–O", "angstrom": 3.09}, "hydrogens_on_no_anion": 0, "oxygens_with_two_or_more_hydrogens": 1, "quench_ps": 15.0, "structure_from_learned_potential": {"lattice_angstrom": [[11.46, 0.0, 0.0], [-5.73, 9.924, 0.0], [0.0, 0.0, 25.403]], "sites_fractional": [["Mo", 0.1657, 0.667, 0.0443], ["Se", 0.8335, 0.3338, 0.9784], ["Se", 0.8354, 0.3376, 0.1074], ["Mo", 0.3341, 0.0012, 0.045], ["Se", 0.0016, 0.6692, 0.978], ["Se", 0.9994, 0.6671, 0.1092], ["Mo", 0.1669, 0.1687, 0.0447], ["Se", 0.834, 0.834, 0.9791], ["Se", 0.8338, 0.8334, 0.1098], ["Mo", 0.3339, 0.5012, 0.0446], ["Se", 0.0006, 0.1667, 0.9789], ["Se", 0.0003, 0.1689, 0.1098], ["Mo", 0.5004, 0.8329, 0.0451], ["Se", 0.1678, 0.5014, 0.9789], ["Se", 0.1663, 0.5007, 0.1093], ["Mo", 0.5017, 0.3355, 0.0444], ["Se", 0.1674, 0.0026, 0.9803], ["Se", 0.1667, 0.001, 0.1091], ["Mo", 0.6678, 0.667, 0.0443], ["Se", 0.3342, 0.3346, 0.9796], ["Se", 0.3346, 0.3349, 0.1096], ["Mo", 0.8356, 0.0004, 0.0449], ["Se", 0.5004, 0.667, 0.9797], ["Se", 0.5007, 0.6669, 0.1098], ["Mo", 0.6675, 0.1684, 0.0443], ["Se", 0.3338, 0.8335, 0.9809], ["Se", 0.3333, 0.8335, 0.11], ["Mo", 0.8344, 0.5031, 0.043], ["Se", 0.4995, 0.1674, 0.9799], ["Se", 0.5018, 0.1688, 0.1097], ["Mo", 0.9997, 0.8332, 0.0441], ["Se", 0.6667, 0.5011, 0.9786], ["Se", 0.6682, 0.5011, 0.1092], ["Mo", 0.0011, 0.3345, 0.0436], ["Se", 0.6691, 0.0004, 0.981], ["Se", 0.6674, 0.001, 0.1093], ["O", 0.239, 0.7883, 0.3644], ["O", 0.4638, 0.0295, 0.2658], ["O", 0.8849, 0.1823, 0.7857], ["O", 0.3588, 0.6981, 0.4514], ["O", 0.7506, 0.1859, 0.2123], ["La", 0.0806, 0.7434, 0.8059], ["La", 0.3053, 0.6706, 0.712], ["O", 0.2147, 0.8984, 0.8727], ["Ta", 0.4113, 0.3851, 0.7333], ["La", 0.0713, 0.1319, 0.7788], ["Ta", 0.502, 0.6249, 0.3335], ["O", 0.4189, 0.3205, 0.4701], ["Ta", 0.4479, 0.268, 0.5366], ["O", 0.401, 0.2056, 0.7424], ["Ta", 0.3767, 0.2101, 0.4015], ["O", 0.0496, 0.2558, 0.4676], ["O", 0.3689, 0.0864, 0.5569], ["Ta", 0.667, 0.833, 0.6473], ["O", 0.7963, 0.5686, 0.6306], ["O", 0.4275, 0.4727, 0.663], ["O", 0.6904, 0.7093, 0.6933], ["O", 0.0686, 0.6621, 0.5073], ["O", 0.116, 0.3787, 0.8307], ["O", 0.91, 0.6322, 0.7397], ["Ta", 0.9754, 0.3202, 0.5178], ["O", 0.0162, 0.8211, 0.2922], ["La", 0.7257, 0.4605, 0.7932], ["O", 0.2222, 0.0322, 0.383], ["O", 0.1643, 0.4724, 0.5337], ["Ta", 0.7207, 0.9525, 0.3469], ["O", 0.0542, 0.5712, 0.292], ["Ta", 0.6451, 0.1179, 0.2747], ["O", 0.7778, 0.5761, 0.3308], ["Ta", 0.4662, 0.856, 0.8215], ["O", 0.7089, 0.1798, 0.6358], ["O", 0.0151, 0.1958, 0.5766], ["O", 0.5635, 0.4179, 0.5822], ["O", 0.6988, 0.9407, 0.5827], ["O", 0.8226, 0.6992, 0.5168], ["La", 0.3383, 0.4785, 0.8472], ["O", 0.3088, 0.7984, 0.5564], ["O", 0.3436, 0.6182, 0.3045], ["O", 0.2597, 0.2464, 0.8351], ["Ta", 0.8748, 0.7721, 0.3377], ["O", 0.6042, 0.3477, 0.3964], ["O", 0.2916, 0.7168, 0.8095], ["La", 0.0334, 0.0517, 0.4271], ["O", 0.473, 0.5545, 0.3977], ["O", 0.8023, 0.3384, 0.7447], ["O", 0.1809, 0.0095, 0.6642], ["O", 0.4424, 0.9977, 0.7808], ["O", 0.449, 0.0313, 0.6743], ["La", 0.2557, 0.9751, 0.3043], ["O", 0.9636, 0.2731, 0.6628], ["O", 0.1553, 0.9968, 0.4877], ["O", 0.8947, 0.9698, 0.343], ["O", 0.5301, 0.7474, 0.8525], ["O", 0.705, 0.1216, 0.3476], ["O", 0.9107, 0.9727, 0.5077], ["O", 0.8019, 0.1761, 0.5415], ["O", 0.0621, 0.6964, 0.6175], ["Ta", 0.1973, 0.6203, 0.3402], ["O", 0.8802, 0.8761, 0.6083], ["La", 0.6702, 0.1803, 0.4457], ["O", 0.3688, 0.5269, 0.7576], ["O", 0.1482, 0.0606, 0.2367], ["O", 0.5124, 0.9898, 0.8774], ["O", 0.5014, 0.8145, 0.6564], ["La", 0.8155, 0.5017, 0.5295], ["Ta", 0.7796, 0.8216, 0.5398], ["O", 0.0807, 0.4978, 0.7396], ["La", 0.9277, 0.4672, 0.6692], ["O", 0.239, 0.2582, 0.4017], ["O", 0.2213, 0.2782, 0.7145], ["O", 0.5851, 0.8793, 0.7643], ["Ta", 0.5382, 0.8247, 0.4503], ["O", 0.8325, 0.6864, 0.8427], ["O", 0.617, 0.7563, 0.4945], ["La", 0.2488, 0.8706, 0.4641], ["O", 0.7851, 0.0076, 0.6774], ["La", 0.5009, 0.9946, 0.5871], ["O", 0.5226, 0.9573, 0.486], ["La", 0.371, 0.1262, 0.8404], ["La", 0.7067, 0.7658, 0.7877], ["La", 0.1178, 0.04, 0.5687], ["O", 0.6911, 0.7579, 0.3222], ["Ta", 0.2997, 0.0088, 0.7155], ["La", 0.6626, 0.1089, 0.7294], ["La", 0.9647, 0.7969, 0.6803], ["O", 0.9091, 0.9032, 0.7588], ["O", 0.2907, 0.2708, 0.5662], ["O", 0.6174, 0.2786, 0.5166], ["Ta", 0.8432, 0.139, 0.6157], ["O", 0.6107, 0.2765, 0.8522], ["O", 0.678, 0.3063, 0.2865], ["O", 0.1496, 0.4958, 0.3906], ["O", 0.5128, 0.4511, 0.8007], ["O", 0.1937, 0.5633, 0.6357], ["O", 0.5228, 0.4913, 0.2984], ["O", 0.9436, 0.8018, 0.4025], ["O", 0.7286, 0.9841, 0.4221], ["O", 0.8833, 0.3736, 0.4712], ["O", 0.4349, 0.0964, 0.4338], ["O", 0.1856, 0.9887, 0.779], ["O", 0.6269, 0.6846, 0.5967], ["O", 0.2037, 0.8125, 0.7204], ["La", 0.2751, 0.4439, 0.4557], ["Ta", 0.9744, 0.376, 0.7929], ["Ta", 0.6161, 0.3988, 0.3267], ["O", 0.424, 0.2318, 0.3276], ["O", 0.5355, 0.8103, 0.3692], ["La", 0.1969, 0.3629, 0.629], ["O", 0.6758, 0.9669, 0.2743], ["O", 0.6013, 0.4387, 0.7059], ["O", 0.9514, 0.4398, 0.5759], ["O", 0.931, 0.4831, 0.8348], ["Ta", 0.6205, 0.5358, 0.6413], ["Ta", 0.1461, 0.6382, 0.5691], ["H", 0.0561, 0.9869, 0.239], ["H", 0.7811, 0.276, 0.1998], ["H", 0.997, 0.61, 0.287], ["H", 0.1669, 0.0774, 0.1994], ["H", 0.6551, 0.2401, 0.8729], ["H", 0.5553, 0.9829, 0.9091], ["H", 0.8189, 0.6734, 0.8802], ["H", 0.2417, 0.8691, 0.9036]]}, "structure_after_r2scan": {"lattice_angstrom": [[11.46, 0.0, 0.0], [-5.73, 9.924, 0.0], [0.0, 0.0, 25.403]], "sites_fractional": [["Mo", 0.2182, 0.6815, 0.0441], ["Se", 0.8855, 0.3481, 0.9778], ["Se", 0.8864, 0.3496, 0.1086], ["Mo", 0.3863, 0.0158, 0.0443], ["Se", 0.0522, 0.6822, 0.978], ["Se", 0.0519, 0.6818, 0.1093], ["Mo", 0.2192, 0.1833, 0.0446], ["Se", 0.8861, 0.8486, 0.9785], ["Se", 0.8864, 0.8487, 0.1095], ["Mo", 0.3868, 0.5161, 0.044], ["Se", 0.0527, 0.1818, 0.9785], ["Se", 0.0518, 0.1823, 0.1097], ["Mo", 0.5528, 0.8477, 0.0442], ["Se", 0.2193, 0.5155, 0.9784], ["Se", 0.219, 0.5152, 0.1092], ["Mo", 0.5527, 0.3486, 0.044], ["Se", 0.2199, 0.0183, 0.9792], ["Se", 0.2194, 0.0154, 0.1095], ["Mo", 0.7193, 0.6818, 0.0442], ["Se", 0.3858, 0.3486, 0.9785], ["Se", 0.3869, 0.3498, 0.1097], ["Mo", 0.8862, 0.0151, 0.0441], ["Se", 0.5535, 0.682, 0.9785], ["Se", 0.553, 0.682, 0.1099], ["Mo", 0.7192, 0.1819, 0.044], ["Se", 0.3852, 0.8474, 0.9796], ["Se", 0.3857, 0.8482, 0.1097], ["Mo", 0.8863, 0.5155, 0.0434], ["Se", 0.5523, 0.1821, 0.9789], ["Se", 0.5531, 0.1823, 0.1097], ["Mo", 0.0528, 0.8489, 0.0438], ["Se", 0.719, 0.5151, 0.9783], ["Se", 0.7198, 0.5149, 0.1093], ["Mo", 0.0522, 0.3484, 0.0436], ["Se", 0.72, 0.0148, 0.9791], ["Se", 0.7191, 0.015, 0.1096], ["O", 0.2178, 0.7725, 0.3624], ["O", 0.4558, 0.0265, 0.2646], ["O", 0.8559, 0.1708, 0.7838], ["O", 0.3441, 0.692, 0.4522], ["O", 0.7469, 0.188, 0.2117], ["La", 0.0627, 0.7349, 0.8065], ["La", 0.2904, 0.6809, 0.7104], ["O", 0.2273, 0.8919, 0.8728], ["Ta", 0.3878, 0.3757, 0.7378], ["La", 0.0454, 0.1299, 0.7703], ["Ta", 0.4886, 0.6165, 0.3352], ["O", 0.4139, 0.3172, 0.4696], ["Ta", 0.4314, 0.2677, 0.5392], ["O", 0.3909, 0.198, 0.7399], ["Ta", 0.3671, 0.2067, 0.4018], ["O", 0.036, 0.2512, 0.47], ["O", 0.3478, 0.092, 0.5664], ["Ta", 0.6473, 0.8265, 0.6458], ["O", 0.7761, 0.5567, 0.6335], ["O", 0.4098, 0.4641, 0.6639], ["O", 0.6727, 0.7039, 0.6932], ["O", 0.0467, 0.6554, 0.5074], ["O", 0.0858, 0.354, 0.8309], ["O", 0.89, 0.6273, 0.7426], ["Ta", 0.9595, 0.3162, 0.5192], ["O", 0.0029, 0.8238, 0.2896], ["La", 0.7079, 0.4616, 0.794], ["O", 0.2078, 0.0293, 0.3814], ["O", 0.1475, 0.4725, 0.5346], ["Ta", 0.7057, 0.9444, 0.3473], ["O", 0.0306, 0.5408, 0.2943], ["Ta", 0.6367, 0.1152, 0.2744], ["O", 0.7714, 0.5723, 0.3309], ["Ta", 0.4471, 0.8561, 0.8219], ["O", 0.6896, 0.1741, 0.6375], ["O", 0.9976, 0.1926, 0.5784], ["O", 0.5479, 0.4158, 0.583], ["O", 0.6865, 0.9381, 0.5824], ["O", 0.8021, 0.6882, 0.516], ["La", 0.3176, 0.5035, 0.8379], ["O", 0.2881, 0.7975, 0.5558], ["O", 0.3277, 0.604, 0.3057], ["O", 0.288, 0.2884, 0.8095], ["Ta", 0.8675, 0.7693, 0.3383], ["O", 0.5948, 0.3443, 0.3968], ["O", 0.2742, 0.7043, 0.8121], ["La", 0.0214, 0.0496, 0.4272], ["O", 0.4607, 0.546, 0.3992], ["O", 0.7836, 0.3352, 0.7465], ["O", 0.1578, 0.0059, 0.6655], ["O", 0.4225, 0.9949, 0.7833], ["O", 0.42, 0.0089, 0.675], ["La", 0.2448, 0.9669, 0.3052], ["O", 0.9467, 0.2671, 0.6655], ["O", 0.146, 0.9957, 0.4879], ["O", 0.8816, 0.9635, 0.3447], ["O", 0.5138, 0.7501, 0.8549], ["O", 0.6878, 0.1141, 0.3477], ["O", 0.8971, 0.9651, 0.5071], ["O", 0.7852, 0.172, 0.543], ["O", 0.0417, 0.6925, 0.6178], ["Ta", 0.1791, 0.6024, 0.3413], ["O", 0.8655, 0.8709, 0.6075], ["La", 0.6549, 0.1737, 0.4467], ["O", 0.3268, 0.5154, 0.7508], ["O", 0.1408, 0.059, 0.2386], ["O", 0.5395, 0.005, 0.8744], ["O", 0.481, 0.8073, 0.6522], ["La", 0.7909, 0.4903, 0.5335], ["Ta", 0.7645, 0.8142, 0.5397], ["O", 0.0609, 0.498, 0.7445], ["La", 0.9131, 0.4638, 0.6708], ["O", 0.228, 0.2537, 0.4037], ["O", 0.2028, 0.264, 0.7089], ["O", 0.5497, 0.8629, 0.7623], ["Ta", 0.5227, 0.8203, 0.4508], ["O", 0.8238, 0.6888, 0.844], ["O", 0.6022, 0.7525, 0.4946], ["La", 0.2134, 0.8519, 0.4598], ["O", 0.7658, 0.0011, 0.6777], ["La", 0.4845, 0.9958, 0.5848], ["O", 0.509, 0.953, 0.4871], ["La", 0.3506, 0.1242, 0.8364], ["La", 0.6882, 0.7613, 0.7888], ["La", 0.1021, 0.0421, 0.5689], ["O", 0.6799, 0.7512, 0.3265], ["Ta", 0.279, 0.0062, 0.7148], ["La", 0.6432, 0.1045, 0.7296], ["La", 0.9434, 0.7905, 0.6802], ["O", 0.8927, 0.9023, 0.7572], ["O", 0.2716, 0.2795, 0.5595], ["O", 0.5933, 0.26, 0.5196], ["Ta", 0.8255, 0.1339, 0.6171], ["O", 0.5881, 0.2658, 0.8477], ["O", 0.6712, 0.3043, 0.2863], ["O", 0.1375, 0.4878, 0.3946], ["O", 0.5212, 0.5052, 0.7951], ["O", 0.1736, 0.5627, 0.6368], ["O", 0.5154, 0.4883, 0.2985], ["O", 0.9471, 0.7989, 0.4014], ["O", 0.7135, 0.9795, 0.4222], ["O", 0.8648, 0.3669, 0.4728], ["O", 0.4183, 0.0865, 0.4316], ["O", 0.1691, 0.9909, 0.7816], ["O", 0.6116, 0.6783, 0.5965], ["O", 0.1775, 0.8087, 0.7235], ["La", 0.2657, 0.436, 0.4609], ["Ta", 0.9493, 0.3677, 0.7941], ["Ta", 0.6081, 0.3956, 0.3271], ["O", 0.4148, 0.2302, 0.3277], ["O", 0.5204, 0.8033, 0.3691], ["La", 0.1831, 0.3654, 0.6296], ["O", 0.67, 0.9653, 0.2739], ["O", 0.5787, 0.4273, 0.7086], ["O", 0.9346, 0.4342, 0.5772], ["O", 0.9107, 0.4747, 0.8382], ["Ta", 0.6013, 0.5301, 0.6454], ["Ta", 0.1279, 0.6364, 0.5693], ["H", 0.0454, 0.9933, 0.2395], ["H", 0.7952, 0.2847, 0.2088], ["H", 0.9606, 0.5646, 0.2962], ["H", 0.1562, 0.1252, 0.2118], ["H", 0.6156, 0.2041, 0.8612], ["H", 0.5989, 0.9934, 0.8981], ["H", 0.8093, 0.6721, 0.8813], ["H", 0.2576, 0.8584, 0.9013]]}, "definitions": "The barrier for holes is the channel's valence edge less the insulator's, and that for electrons is the insulator's conduction edge less the channel's. By our own rule, the glass's valence edge passes over one filled level for every 20 anions, which in oxides usually puts it 0.2 to 0.7 eV under the highest, and with nitrogen can put it further. Its conduction edge passes over up to as many empty levels that are spread over fewer than ten atoms.", "run_times": ["r²SCAN and HSE06 on the channel in our DFT code, 2 runs (3 to 12 atoms): 10 to 58 s each on 16 vCPUs (AMD EPYC).", "melt, quench and vibrations of the glass with PET-MAD, 6 runs (96 atoms): 707 to 2,110 s each on 4 vCPUs (AMD EPYC, Intel Xeon).", "r²SCAN relaxation of the glass in our DFT code, 6 runs (96 atoms): 249 to 568 s each on 16 vCPUs (AMD EPYC).", "levels of the glass in our DFT code, once with HSE06 and twice with dielectric-dependent PBE0, 6 runs (96 atoms): 239 to 573 s each on 16 vCPUs (AMD EPYC, Intel Xeon).", "melt and quench of the film with PET-MAD, 16 runs (126 atoms): 955 to 2,095 s each on 4 vCPUs (AMD EPYC, Intel Xeon).", "relaxation of the sheet on the film with PET-MAD and D3, 16 runs (162 atoms): 455 to 770 s each on 4 vCPUs (AMD EPYC).", "r²SCAN+rVV10 relaxation of the stack in our DFT code, 15 runs (162 atoms): 79 to 463 s each on 16 vCPUs (AMD EPYC, Intel Xeon).", "r²SCAN+rVV10 relaxation of the stack in our DFT code, with no result as it stopped with an error, 2 runs: 568 to 605 s each on 16 vCPUs (AMD EPYC)."]}